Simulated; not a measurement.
{"formula": "Zn2In3Ga9", "space_group": "Immm", "property": "orbital make-up of the electronic states", "method": {"name": "r²SCAN, with Löwdin's projections of the states", "program": "our DFT code", "known_error": "In our tests on 61 crystals, our DFT code and VASP agreed within 0.05 eV on a centre and 1 point on a share nine times in ten, but another choice of orbitals often changes a share by 10 to 60% of itself, and typically moves a centre by 0.1 eV, or by 0.3 for an early metal's d and 0.7 for a metal's p."}, "notes": ["Our DFT code projects the states on free atoms' orbitals, made orthogonal by Löwdin's method, and our own script averages over energy, so counts and shares are approximate.", "A shell's centre is the mean energy of the middle 80% of its filled states, over all its element's atoms, and its marks are the means around their 10% and 90% points. Its count includes its share of the bonds, so a formally empty shell has one too.", "In our tests against measurement (in arXiv:1505.05245 and arXiv:2007.11150), r²SCAN put the d states of Zn and Cd 1.6 to 3.2 eV too high.", "Energies are from the Fermi level, and states are counted down to −17 eV. A shell may have gaps between its marks, so its centre is a mean and needn't be a level. Weight in a distant band can pull a mark far out, and the centre too.", "Densities of states are of both spins, and are converged to about 5%, except beside narrow peaks and in dips. Those at the Fermi level are averaged over about 0.1 eV, so beside a steep edge they take in its tail.", "The rest of the states lies in shells that aren't named, such as most elements' outer s, or in no orbital, as between the atoms. Most metals' empty p shells aren't projected on, so their neighbours' counts and shares take in part of that weight.", "These states are calculated without spin–orbit coupling, which would split In 5p."], "structure": {"cell": {"a": 4.193, "b": 10.497, "c": 12.352}, "sites": [["Zn", "4g", 0, 0.2944, 0], ["In", "2b", 0, 0.5, 0.5], ["In", "4j", 0.5, 0, 0.3189], ["Ga", "2c", 0.5, 0.5, 0], ["Ga", "8l", 0, 0.123, 0.1608], ["Ga", "8l", 0, 0.2162, 0.36]], "relaxed_in": "r²SCAN", "starting_structure": "a calculated one from the Alexandria database"}, "values": {"filled_shells": {"Zn 3d": {"electrons_per_atom": 9.9, "centre_eV": -7.86, "lower_mark_eV": -8.1, "upper_mark_eV": -7.5}, "In 5s": {"electrons_per_atom": 1.3, "centre_eV": -4.18, "lower_mark_eV": -8.7, "upper_mark_eV": -0.8}, "In 5p": {"electrons_per_atom": 1.5, "centre_eV": -4.35, "lower_mark_eV": -9.5, "upper_mark_eV": -0.7}, "Ga 4s": {"electrons_per_atom": 1.2, "centre_eV": -5.92, "lower_mark_eV": -10.0, "upper_mark_eV": -1.4}, "Ga 4p": {"electrons_per_atom": 2.1, "centre_eV": -3.97, "lower_mark_eV": -8.7, "upper_mark_eV": -0.7}}, "states_at_the_fermi_level_per_eV_per_atom": 0.32, "mean_states_per_eV_per_atom_in_ranges_from_the_fermi_level": {"−1.5 to 0 eV": 0.36, "−0.3 to 0 eV": 0.35, "0 to 0.3 eV": 0.35, "0 to 1.5 eV": 0.37}, "shares_at_the_fermi_level_percent": {"Ga 4p": 53, "Ga 4s": 16, "In 5p": 14, "In 5s": 9, "Zn 3d": 1, "the rest": 8}, "states_at_the_fermi_level_per_eV_per_atom_of_its_element": {"Zn 3d": 0.012, "In 5s": 0.13, "In 5p": 0.21, "Ga 4s": 0.081, "Ga 4p": 0.27}}, "ground_state": {"method": "r²SCAN", "program": "our DFT code", "energy_above_hull_meV_per_atom": 75, "magnetic_order": "none"}, "notes_on_the_results": {"notes": ["Within 1.5 eV of the Fermi level the density of states, per eV and atom and averaged over about 0.1 eV, is highest (0.41) at +0.95 eV. Within 1.5 eV of the Fermi level it is lowest (0.32) at −0.40 eV."]}, "run_times": {"this_property": ["Our DFT code, r²SCAN single point with density of states (14 atoms, 9×9×9 k-mesh, 17×17×17 k-mesh for the density of states): 73 s on 16 vCPUs (AMD EPYC)."]}}